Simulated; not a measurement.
{"formula": "N2O3", "space_group": "P2_12_12_1", "property": "large polarons", "method": {"name": "r²SCAN+rVV10, by Fröhlich's model and Feynman's solution of it, from the band masses, the Born charges and the vibrations at Γ, with the response to a field in r²SCAN", "program": "dft", "known_error": "In our tests on six simple semiconductors and halides, the electrons' coupling lay within 20% of the value that follows from measurements in five (listed by Devreese, arXiv:cond-mat/0004497) and was half of it in CuCl (whose measured phonon we took from memory), and holes, edges of d or f bands and compounds of Pb, Bi or Po weren't tested."}, "notes": ["Masses are in electron masses, at the polar phonons' energy from each band edge, and α is the Fröhlich coupling. The model leaves out short-range forces, which can trap a carrier whatever its α.", "Here k is in the reciprocal vectors of the cell that is given."], "caution": "Some of these results are doubtful; see the notes after them.", "values": {"electron_frohlich_coupling": 10.3, "electron_polaron_binding_meV": null, "electron_polaron_mass_m_e": null, "hole_frohlich_coupling": 7.94, "hole_polaron_binding_meV": null, "hole_polaron_mass_m_e": null, "mean_longitudinal_polar_phonon_meV": 28}, "structure": {"cell": {"a": 5.014, "b": 6.192, "c": 8.493}, "sites": [["N", "4a", 0.0824, 0.006, 0.3463], ["N", "4a", 0.0829, 0.8505, 0.877], ["O", "4a", 0.0236, 0.4066, 0.5022], ["O", "4a", 0.0052, 0.72, 0.7819], ["O", "4a", 0.0646, 0.8911, 0.4482]], "relaxed_in": "r²SCAN+rVV10", "starting_structure": "a calculated one from the Materials Project"}, "ground_state": {"method": "r²SCAN+rVV10", "program": "dft", "energy_above_hull_meV_per_atom": 168, "magnetic_order": "none"}, "notes_on_the_results": {"notes": ["ε∞ is 3.00 and ε₀ is 5.27, and 1/ε∞ − 1/ε₀, as a mean over directions, is 0.144. The longitudinal polar modes that screen most lie between 10 and 201 meV. One mean stands for them only roughly.", "Electrons, at Γ: the conductivity mass is 7.9, and α uses ⟨√m⟩² = 8.2. Summed over the polar modes, α is 10.29, and with a mean phonon of 28 meV the length √(ħ/2mω) is 4.1 Å. The polaron is bound by 396 meV, and its mass is 1200. The polaron's binding and mass count as no value, since so strongly coupled a carrier may well trap itself and hop, which a large polaron's model doesn't describe.", "Holes, at a point near k = (0, 0.33, 0): the conductivity mass is 4.4, and α uses ⟨√m⟩² = 4.8. Summed over the polar modes, α is 7.94, and with a mean phonon of 28 meV the length √(ħ/2mω) is 5.3 Å. The polaron is bound by 267 meV, and its mass is 230. By direction and band, the masses run from about 3.2 to 12 or more, so one mass stands for them only roughly. The polaron's binding and mass count as no value, since so strongly coupled a carrier may well trap itself and hop, which a large polaron's model doesn't describe.", "With so narrow a calculated gap, ε∞ and a light band's mass can be far off, and the polarons' values with them.", "The remaining notes are on the crystal's structure and ground state.", "Learned potentials relaxed some other structures of this formula and put them higher, and DFT didn't calculate them, so one may still be lower.", "In our tests on crystals of molecules, so narrow a gap in r²SCAN+rVV10 was typically 25 to 40% narrower than HSE06's, which may itself be too narrow."]}, "run_times": {"this_property": ["r²SCAN+rVV10 finite-difference Γ-point phonons with their ground state, 2 runs (20 atoms): 12 min (80 k-points) and 16 min (336 k-points) on 16 vCPUs.", "r²SCAN DFPT permittivity and Born charges with their ground state (20 atoms, 80 k-points, 320-point k-mesh for the field's response in a reduced basis): 2.9 min on 16 vCPUs (Intel Xeon).", "r²SCAN+rVV10 single point with band energies, 2 runs (20 atoms, 36 k-points): 9 s (bands at 56 k-points) and 32 s (bands at 99 k-points) on 16 vCPUs (AMD EPYC).", "r²SCAN+rVV10 single point with band energies, 3 runs (20 atoms, 36 k-points): from 28 s (bands at 10 k-points) to 38 s (bands at 7 k-points) on 4 vCPUs, summing to 1.7 min.", "Together these used 8.5 vCPU-hours."]}}